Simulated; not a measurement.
{"material": "amorphous Sr₀.₇Ta₀.₃O₁.₄₅ on GaN", "family": "amorphous insulators on GaN and silicon carbide", "design": {"channel": "GaN", "host": "Sr", "guest": "Ta", "share": 0.3, "nitrogen": 0}, "what": "band alignment of amorphous Sr₀.₇Ta₀.₃O₁.₄₅ on GaN(0001)", "method": "The line-up is the mean of 10 stacks in r²SCAN, and the insulator's edges are the median of 6 vibrating cells in dielectric-dependent PBE0. All were quenched with the learned potential PET-MAD. The channel's edges are HSE06's, with spin–orbit coupling. The code is our DFT code, but for the channel's lattice and spin–orbit shift and the permittivity, which are VASP's. The interfaces are abrupt, with no interlayer. A stack has a gap if r²SCAN gives it over 0.3 eV at its one k-point. The others are averaged in, and the barriers are unsound if they are the majority. VASP is version 6.6.1, in our patched build r9 for the channel, and our patched build r10 for the permittivity. Stacks and cells of the glass are tested by their structures, with limits of our own, and those that fail are left out of the means. A stack fails if no chain of bonds leads through its insulator, if it holds a molecule of N₂, or if it partly crystallised. A cell of the glass fails for either of the last two reasons, and also counts as partly crystallised if neighbouring cations' bond-order vectors q₆ overlap by over 0.5 on average. One with a bond between two anions is also run in r²SCAN on 2×2×2 k-points, and fails unless it has a gap of at least 0.5 eV there. Any that fail several tests are counted under only one. The method's own check against measurements was made without these tests. In 1 of the 6 cells of the glass that count, the relaxation stopped with a force of over 0.1 eV/Å left. The largest is 0.27 eV/Å. PET-MAD gives forces in two ways, as the gradient of its energy and by a quicker direct prediction, which needn't agree with it. The glass alone was quenched with the gradient. The stacks, and the glasses in the method's own check against measurements, were quenched with the direct forces. On average, the middles of the stacks' films are 81% as dense as the glass. The optical permittivity is from r²SCAN in VASP.", "check_against_measurements": {"summary": "Barriers for holes were compared with 18 photoemission values from three groups, mostly of simple oxides on GaN. A change of insulator within one group's values was 0.63 eV off, against 1.03 eV for predicting no change, but among the metal oxides alone it was hardly better than predicting no change. Barriers for electrons failed the same check (1.6 eV off, no better than no change), and oxynitrides, the interface's own dipole and the other properties are unchecked.", "properties": {"barrier for holes": {"bar": "missed, with an error in a change of 0.63 eV, where 0.5 was allowed and predicting no change gives 1.03", "least_change_taken_as_resolved": "0.65 eV"}}, "failed": {"barrier for electrons": "an error in a change of 1.63 eV, against a bar of 0.50 and 1.60 for predicting no change"}}, "known_limit": "Against 12 measured cases on GaN and SiC, ten of this method's conduction edges were within about 0.8 eV, as often high as low. MgO's was about 3 eV too low, and that of an oxide of Al and Ti 1.5 eV too high. So a change in the barrier for electrons between insulators was no better than predicting none.", "caveats": ["By our own rule, a cell is partly crystallised if its cations' strongest Bragg peak is over half a perfect crystal's. Glassy ones have 0.15 to 0.4 of it, and some lie between.", "The hybrid's gaps of these glasses can miss those of real films by about 2 eV either way. Silica's is 9.9 eV against a measured 8.9 (Afanas'ev and Stesmans, 2000), and MgO's barriers on GaN are 2.3 eV for holes and 0.1 for electrons, against a measured 1.2 and 2.8 (Supardan and colleagues, 2019)."], "percent_of_stacks_with_a_gap": 100.0, "channel_gap_ev": 3.154, "values": {"electron_barrier_ev": 1.528, "hole_barrier_ev": 0.864, "insulator_gap_ev": 5.546, "density_g_cm3": 5.335, "optical_permittivity": 3.194}, "standard_errors_of_sampling": {"electron_barrier_ev": 0.098, "hole_barrier_ev": 0.13, "insulator_gap_ev": 0.123, "density_g_cm3": 0.085, "optical_permittivity": 0.045}, "tests_of_the_structures": {"stacks": {"calculated": 10, "passed": 10}, "cells_of_the_glass": {"calculated": 6, "passed": 6}}, "definitions": "The barrier for holes is the channel's valence edge less the insulator's, and that for electrons is the insulator's conduction edge less the channel's. By our own rule, the glass's valence edge passes over one filled level for every 20 anions, which in oxides usually puts it 0.2 to 0.7 eV under the highest, and with nitrogen can put it further. Its conduction edge passes over up to as many empty levels that are spread over fewer than ten atoms.", "run_times": ["r²SCAN and HSE06 on the channel's crystal in our DFT code (4 atoms): 11 s on 16 vCPUs (Intel Xeon).", "melt and quench of the insulator on the channel with PET-MAD, 10 runs (275 atoms): 789 to 1,311 s each on 16 vCPUs (AMD EPYC, Intel Xeon).", "r²SCAN relaxation of the stack in our DFT code, 10 runs (365 atoms): 543 to 1,042 s each on 16 vCPUs (AMD EPYC, Intel Xeon).", "melt, quench and vibrations of the glass with PET-MAD, on its energy's gradient, 6 runs (98 atoms): 3,534 to 4,335 s each on 4 vCPUs (AMD EPYC).", "r²SCAN relaxation of the glass in our DFT code, 6 runs (98 atoms): 167 to 680 s each on 16 vCPUs (AMD EPYC, Intel Xeon).", "levels of the glass in our DFT code, once with HSE06 and twice with dielectric-dependent PBE0, 6 runs (98 atoms): 244 to 794 s each on 16 vCPUs (AMD EPYC, Intel Xeon)."]}